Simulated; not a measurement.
{"formula": "RbInF4·2H2O", "space_group": "C2/c", "property": "elastic stiffness", "method": {"name": "r²SCAN, from the stresses under strains of about 1% with the atoms relaxed, at 0 K", "program": "dft", "known_error": "In our tests of r²SCAN on semiconductors and insulators without moments, the bulk modulus was typically 6% from the measured one (167 crystals), and the shear modulus 4%, mostly too high (57)."}, "notes": ["The constants are the independent ones, in Voigt's notation, with x along a and y in the plane of a and b.", "The first three moduli are a polycrystal's, as Hill's means of Reuss's and Voigt's bounds, and they give the sound speeds and the Debye temperature. The hydrostatic bulk modulus is a single crystal's, in the limit of zero pressure. The minimum conductivity is Cahill's estimate of what vibrations alone would carry in the same solid fully disordered, at high temperature, and isn't the crystal's.", "An elastically stable crystal can still have unstable vibrations.", "The remaining notes are on the crystal's structure and ground state.", "The gap in r²SCAN is typically 20 to 30% too narrow, by our tests."], "values": {"bulk_modulus_GPa": 23.9, "shear_modulus_GPa": 9.7, "young_modulus_GPa": 25.7, "poisson_ratio": 0.32, "elastically_stable": true, "elastic_constants_GPa": {"C11": 55.8, "C12": 23.6, "C13": 21.5, "C22": 32.0, "C23": 11.0, "C33": 33.8, "C44": 6.4, "C55": 11.1, "C66": 13.3, "C15": 7.8, "C25": -0.5, "C35": 2.3, "C46": 0.9}, "density_g_per_cm3": 3.46, "hydrostatic_bulk_modulus_GPa": 21.8, "bulk_modulus_bounds_GPa": [21.8, 26.0], "shear_modulus_bounds_GPa": [9.0, 10.5], "universal_anisotropy_index": 1.1, "bulk_over_shear_modulus": 2.45, "young_moduli_along_x_y_z_GPa": [27.8, 20.5, 25.3], "linear_compressibilities_along_x_y_z_per_TPa": [-0.19, 23.7, 22.2], "longitudinal_sound_speed_km_per_s": 3.27, "transverse_sound_speed_km_per_s": 1.68, "mean_sound_speed_km_per_s": 1.88, "debye_temperature_K": 241, "minimum_lattice_thermal_conductivity_W_per_m_K": 0.68}, "structure": {"cell": {"a": 12.297, "b": 6.473, "c": 9.249, "beta": 125.4}, "sites": [["Rb", "4e", 0, 0.2177, 0.25], ["In", "4c", 0.25, 0.25, 0], ["O", "8f", 0.1255, 0.3742, 0.7323], ["H", "8f", 0.0473, 0.2857, 0.6472], ["H", "8f", 0.1738, 0.4078, 0.6779], ["F", "8f", 0.0792, 0.1581, 0.977], ["F", "8f", 0.2404, 0.4588, 0.5863]], "relaxed_in": "r²SCAN", "starting_structure": "a calculated one from the Open Quantum Materials Database"}, "ground_state": {"method": "r²SCAN", "program": "dft", "energy_above_hull_meV_per_atom": 0, "magnetic_order": "none"}, "run_times": {"this_property": ["r²SCAN relaxation in a fixed cell for the elastic constants, 9 runs (24 atoms, 72 k-points): from 8 s (5 steps) to 23 s (4 steps) on 16 vCPUs, summing to 1.8 min."]}}